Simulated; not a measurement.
{"formula": "CaLaFe2Ge4", "space_group": "P1", "property": "altermagnetism and spin splitting", "method": {"name": "r²SCAN", "program": "dft", "known_error": "Its classing of a given order agreed with a second analysis for all 137 antiferromagnets in our tests, so it is as sure as the calculated order and structure."}, "notes": ["These values belong to the calculated collinear order, which may well not be the real one, and another order would have others.", "The remaining notes are on the crystal's structure and ground state.", "r²SCAN puts the magnetic metals Cr, Fe and Co too low in energy beside many of their compounds, so one that has been made can seem unstable, most of all where that element is among its competing phases.", "r²SCAN can give a metal moments that are too large, or that the real one lacks, and can choose the wrong order."], "caution": "The crystal's structure or ground state is in some doubt; see the notes after the results.", "structure": {"cell": {"a": 4.284, "b": 4.479, "c": 8.519, "alpha": 75.9, "beta": 89.76, "gamma": 89.16}, "sites": [["Ca", "1a", 0, 0, 0], ["La", "1a", 0.4983, 0.7873, 0.4117], ["Fe", "1a", 0.0309, 0.2671, 0.5864], ["Fe", "1a", 0.4735, 0.5371, 0.8281], ["Ge", "1a", 0.0061, 0.3508, 0.2974], ["Ge", "1a", 0.4927, 0.4349, 0.1153], ["Ge", "1a", 0.5245, 0.1064, 0.7074], ["Ge", "1a", 0.9779, 0.693, 0.7079]], "relaxed_in": "r²SCAN", "starting_structure": "a calculated one from the Open Quantum Materials Database"}, "values": {"is_altermagnet": false, "largest_spin_moment_within_a_sphere_μB": 2.43}, "ground_state": {"method": "r²SCAN", "program": "dft", "energy_above_hull_meV_per_atom": 84, "magnetic_order": "antiferromagnetic"}, "notes_on_the_results": {"notes": ["In the calculated order, spins are parallel out to 3.26 Å, and opposed in all of the Fe1–Fe2 pairs at 3.53 Å and in all at 3.89 Å. An element's sites are numbered as they come in the structure. The real crystal's pattern can be another.", "It isn't an altermagnet, since a translation takes one spin's atoms to the other's, which makes the two spins' bands the same at every k-point. None of the orders that were searched is one.", "The remaining notes are on the crystal's structure and ground state.", "The crystal's relaxation began in space group Amm2 with 8 atoms in the primitive cell, and didn't keep that symmetry.", "Against the structure on which the magnetic orders were first compared, the lowest one's relaxation strains the crystal by up to 2.5% and shifts atoms by up to 0.30 Å."]}}